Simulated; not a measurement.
{"material": "amorphous Ti₅₃Ta₃₀Al₁₇ oxide", "nominal_atomic_percent": {"Al": 5.55, "O": 67.37, "Ta": 9.79, "Ti": 17.29}, "how_its_cells_were_made": "The learned potential PET-MAD-S 1.6 cooled 6 melts of about 102 atoms (starting temperature 3500 to 4400 K) at 77 to 98 K/ps, with its pressure corrected to DFT's, to 45% of their starting temperature, and then to 300 K in a few ps. VASP, in r²SCAN+rVV10 without spin, then relaxed each glass's atoms and volume at 0 K. Springs kept the hot anions from pairing. So fast a quench leaves more disorder than a real glass has, and the composition may really crystallise or unmix.", "cells": 6, "density": {"method": "The volume that VASP's r²SCAN+rVV10 gave after the learned potential's quench.", "known_error": "It was 4% from the measured density (root mean square) in 45 oxide glasses and dense films.", "g_per_cm3": 5.25}, "thermal_conductivity": {"method": "Calculated by the harmonic theory of Allen and Feldman, in r²SCAN+rVV10 without spin, by our plane-wave PAW DFT code. That relaxed each cell's atoms again at its volume, to 0.003 eV/Å, and found its force constants by perturbation theory, at 500 eV and Γ. They were interpolated to 4×4×4 wavevectors, with the long-ranged forces of the Born charges. A mode's diffusivity sums its couplings to the others by the heat flux, and we gave that sum's delta function a Gaussian's standard deviation of 1.2 to 1.3 meV, which is four spacings of the lower half of the modes. The modes have Bose–Einstein statistics, and the structure is frozen at every temperature. Anharmonicity, the long free paths of sound waves, any electrons' heat and a film's interfaces are left out.", "known_error": "It usually reads low, and it failed its check on films. For about 55 bulk oxide glasses at room temperature, it gave a median 0.8 of the measured value, and 0.65 to 1.1 for eight in ten. About a quarter of those were measured as diffusivities, which we multiplied by our own heat capacities. For 19 oxide and nitride films the median was 0.8 too, but that range was 0.5 to 1.6, and it predicted the changes between one laboratory's films no better than assuming none. In–Zn and In–Ga–Zn oxides read 0.45 to 0.75, and no oxide of Hf or Zr could be checked. Other temperatures are nearly unchecked, and the cold values can be much lower still, as Si₃N₄'s was at 100 K.", "numerical_tests": "In tests on three to fourteen oxide cells each, other k-points, a higher cutoff or HSE06 moved the value at 300 K by under 2%. Twice the atoms moved Al₂O₃'s by 2%, and SiO₂'s by −1 ± 8%. VASP's force constants, with our own sum, agreed within 3% in two cells.", "cautions": ["Some of these results are doubtful; see the notes after them."], "at_300_k_w_per_m_k": 0.899, "its_standard_error_over_the_cells": 0.01, "by_cell_at_300_k_w_per_m_k": {"1": 0.873, "2": 0.868, "3": 0.879, "4": 0.932, "5": 0.91, "6": 0.931}, "thermal_diffusivity_at_300_k_mm2_per_s": 0.368, "by_temperature_w_per_m_k": {"100 K": 0.401, "150 K": 0.583, "200 K": 0.721, "250 K": 0.823, "300 K": 0.899, "400 K": 0.997, "500 K": 1.05, "600 K": 1.09}, "notes_on_the_results": {"cautions": ["In cells 2, 4 and 5, some interpolated modes away from Γ are imaginary, and are left out."]}}, "minimum_thermal_conductivity": {"method": "Cahill and Pohl's formula, for comparison, with the speeds of sound from Voigt's averages of VASP's r²SCAN+rVV10 elastic constants. For those a learned potential proposed how the ions follow a strain.", "known_error": "For about 75 oxides and nitrides, the value at 300 K was a median 1.0 times the measured one, and 0.7 to 1.6 for eight in ten. Such cells' Young's moduli average about a fifth under the measured ones, so the speeds are probably a tenth low.", "longitudinal_and_transverse_speeds_km_per_s": [5.29, 2.86], "at_300_k_w_per_m_k": 1.0, "at_high_temperature_w_per_m_k": 1.2}, "thermodynamics": {"method": "Our harmonic sums over the same r²SCAN+rVV10 modes of our DFT code, at constant volume.", "known_error": "They weren't checked against measurements. They leave out anharmonicity, expansion, the glass transition and the configurational entropy.", "heat_capacity_j_per_g_k": {"100 K": 0.171, "150 K": 0.272, "200 K": 0.354, "250 K": 0.418, "300 K": 0.466, "400 K": 0.529, "500 K": 0.566, "600 K": 0.589}, "vibrational_entropy_at_300_k_j_per_k_and_mole_of_atoms": 17.4, "zero_point_energy_mev_per_atom": 76.5}, "vibrations": {"method": "Our sums over the same harmonic r²SCAN+rVV10 modes and Allen–Feldman diffusivities of our DFT code, with the cells pooled. A participation ratio is 1 where all atoms share a mode's energy equally.", "known_error": "They weren't checked against measurements. In four cells of various glasses, VASP's wavenumbers agreed within about 5 cm⁻¹ (root mean square). So small a cell describes the lowest band poorly, and overstates a localised mode's participation ratio.", "columns": ["per cent of the modes", "their mean diffusivity in mm²/s", "per cent of the conductivity at 300 K", "their mean participation ratio at Γ", "per cent of the infrared intensity at Γ, by the Born charges of every cell"], "by_wavenumber_per_cm": {"0 to 100": [6.9, 0.637, 16.5, 0.2, 0.7], "100 to 200": [14.6, 0.408, 21.6, 0.37, 4.1], "200 to 300": [16.6, 0.379, 21.2, 0.43, 11.3], "300 to 400": [14.6, 0.335, 14.8, 0.42, 15.8], "400 to 500": [13.9, 0.293, 10.7, 0.38, 19.2], "500 to 600": [11.3, 0.269, 6.7, 0.34, 18.3], "600 to 700": [9.0, 0.257, 4.2, 0.28, 17.4], "700 to 800": [5.3, 0.296, 2.2, 0.24, 6.0], "800 to 900": [5.0, 0.308, 1.7, 0.21, 4.7], "900 to 1000": [2.7, 0.215, 0.5, 0.1, 2.3], "1000 to 1100": [0.2, 0.115, 0.0, 0.03, 0.2]}}, "dielectric_response": {"method": "Perturbation theory in r²SCAN+rVV10 by our DFT code, on a shifted 2×2×2 mesh, with the ions' part from the harmonic modes at Γ. One soft mode can dominate that part in a cell, so these are medians over every cell.", "known_error": "These weren't themselves checked against measurements. In 356 oxide cells both constants were a median 2% above those of a method in VASP, whose static constant erred by about 25% against measured oxides. That one was 1.6 to 1.8 times too high for five of nine films with much La or Zr, and only 0.4 to 0.6 of the four highest measured constants, those of Nb₂O₅, SrTa₂O₆, LaLuO₃ and a bismuth borate.", "electronic_dielectric_constant": 4.66, "static_dielectric_constant": 21.6, "mean_born_charges_e": {"Al": 3.29, "O": -2.46, "Ta": 6.32, "Ti": 5.02}}, "run_times": ["r²SCAN+rVV10 relaxation, perturbation theory with a field and Allen–Feldman sums in our DFT code, 6 runs (98 to 104 atoms): 436 to 662 s each on 16 vCPUs (AMD EPYC)."]}